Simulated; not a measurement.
{"formula": "La4Ir8P7", "space_group": "P2_1/m", "property": "electric field gradients and quadrupole couplings", "method": {"name": "r²SCAN", "program": "dft", "known_error": "These runs use's own PAW data, which differ from the ground state's."}, "notes": ["The gradients are for atoms at rest. Vzz is the tensor's principal value of largest size. A coupling is the size of eQVzz/h, for the isotope's tabulated quadrupole moment Q (Stone, IAEA, INDC(NDS)-0833, 2021). A site's number counts its element's sites in the structure's order.", "Spin–orbit coupling is left out, which can move the gradients at and beside Ir. In our tests it moved some heavy elements' by next to nothing, and Bi's in Bi₂Se₃ by over half."], "caution": "Some of these results are doubtful; see the notes after them.", "values": {"sites": {"La1": {"Vzz_1e21_V_per_m2": -4.36, "asymmetry": 0.95, "isotope": "139La", "quadrupole_coupling_size_MHz": 21.7, "highest_NQR_line_MHz": 4.2}, "La2": {"Vzz_1e21_V_per_m2": -8.9, "asymmetry": 0.38, "isotope": "139La", "quadrupole_coupling_size_MHz": 44.3, "highest_NQR_line_MHz": 9.36}, "La3": {"Vzz_1e21_V_per_m2": -9.21, "asymmetry": 0.15, "isotope": "139La", "quadrupole_coupling_size_MHz": 45.9, "highest_NQR_line_MHz": 9.81}, "La4": {"Vzz_1e21_V_per_m2": -8.68, "asymmetry": 0.14, "isotope": "139La", "quadrupole_coupling_size_MHz": 43.2, "highest_NQR_line_MHz": 9.24}, "Ir1": {"Vzz_1e21_V_per_m2": 4.26, "asymmetry": 0.65, "Vzz_axis": "along a (towards a neighbouring P)", "isotope": "191Ir", "quadrupole_coupling_size_MHz": 84.0, "highest_NQR_line_MHz": 44.9}, "Ir2": {"Vzz_1e21_V_per_m2": 51.3, "asymmetry": 0.37, "Vzz_axis": "along b", "isotope": "191Ir", "quadrupole_coupling_size_MHz": 1012, "highest_NQR_line_MHz": 517}, "Ir3": {"Vzz_1e21_V_per_m2": 19.4, "asymmetry": 0.76, "Vzz_axis": "towards a neighbouring P", "isotope": "191Ir", "quadrupole_coupling_size_MHz": 382, "highest_NQR_line_MHz": 208}, "Ir4": {"Vzz_1e21_V_per_m2": 12.6, "asymmetry": 0.03, "Vzz_axis": "towards a neighbouring P", "isotope": "191Ir", "quadrupole_coupling_size_MHz": 248, "highest_NQR_line_MHz": 124}, "Ir5": {"Vzz_1e21_V_per_m2": 8.44, "asymmetry": 0.51, "Vzz_axis": "towards a neighbouring P", "isotope": "191Ir", "quadrupole_coupling_size_MHz": 167, "highest_NQR_line_MHz": 86.9}, "Ir6": {"Vzz_1e21_V_per_m2": 12.5, "asymmetry": 0.3, "Vzz_axis": "towards a neighbouring P", "isotope": "191Ir", "quadrupole_coupling_size_MHz": 247, "highest_NQR_line_MHz": 126}, "Ir7": {"Vzz_1e21_V_per_m2": -7.34, "asymmetry": 0.78, "Vzz_axis": "along b", "isotope": "191Ir", "quadrupole_coupling_size_MHz": 145, "highest_NQR_line_MHz": 79.4}, "Ir8": {"Vzz_1e21_V_per_m2": -13.0, "asymmetry": 0.27, "Vzz_axis": "at 44° to its shortest bond (to P)", "isotope": "191Ir", "quadrupole_coupling_size_MHz": 256, "highest_NQR_line_MHz": 130}, "P1": {"Vzz_1e21_V_per_m2": -2.41, "asymmetry": 0.08}, "P2": {"Vzz_1e21_V_per_m2": 1.08, "asymmetry": 0.39}, "P3": {"Vzz_1e21_V_per_m2": 3.12, "asymmetry": 0.4}, "P4": {"Vzz_1e21_V_per_m2": 2.84, "asymmetry": 0.44}, "P5": {"Vzz_1e21_V_per_m2": 3.01, "asymmetry": 0.89}, "P6": {"Vzz_1e21_V_per_m2": -0.96, "asymmetry": 0.32}, "P7": {"Vzz_1e21_V_per_m2": -1.22, "asymmetry": 0.24}}}, "structure": {"cell": {"a": 12.843, "b": 4.012, "c": 13.298, "beta": 99.08}, "sites": [["La", "2e", 0.0162, 0.25, 0.2084], ["La", "2e", 0.6048, 0.25, 0.7083], ["La", "2e", 0.7109, 0.25, 0.0624], ["La", "2e", 0.7809, 0.25, 0.3966], ["Ir", "2e", 0.0506, 0.25, 0.4513], ["Ir", "2e", 0.1642, 0.25, 0.771], ["Ir", "2e", 0.2287, 0.25, 0.1053], ["Ir", "2e", 0.4169, 0.25, 0.5011], ["Ir", "2e", 0.4895, 0.25, 0.9231], ["Ir", "2e", 0.5606, 0.25, 0.2276], ["Ir", "2e", 0.8415, 0.25, 0.64], ["Ir", "2e", 0.9242, 0.25, 0.9714], ["P", "2e", 0.0273, 0.25, 0.6255], ["P", "2e", 0.1073, 0.25, 0.9409], ["P", "2e", 0.2419, 0.25, 0.4177], ["P", "2e", 0.3467, 0.25, 0.7803], ["P", "2e", 0.4106, 0.25, 0.0917], ["P", "2e", 0.5541, 0.25, 0.4036], ["P", "2e", 0.8145, 0.25, 0.8126]], "relaxed_in": "r²SCAN", "starting_structure": "a guess, made by putting other elements into another crystal's structure, and relaxing or resizing it with learned potentials"}, "ground_state": {"method": "r²SCAN", "program": "dft", "energy_above_hull_meV_per_atom": 0, "magnetic_order": "none"}, "notes_on_the_results": {"notes": ["By Löwdin's projections in the DFT code, Ir2's d orbitals hold 8.14 electrons, and dxy + dx²−y² − (dxz + dyz)/2 − dz² is −0.24, with z along the axis of Vzz; Ir3's d orbitals hold 8.06 electrons, and dxy + dx²−y² − (dxz + dyz)/2 − dz² is +0.17, with z along the axis of Vzz; Ir8's d orbitals hold 8.02 electrons, and dxy + dx²−y² − (dxz + dyz)/2 − dz² is −0.08, with z along the axis of Vzz. These counts move charge from anions to cations, so they compare only between sites with like neighbours, and to about 0.03 electron. A positive imbalance makes Vzz more positive, but uneven p orbitals, which aren't counted, often outweigh it.", "The gradient at Ir1, Ir2, Ir3, Ir4, Ir5, Ir6, Ir7 and Ir8 is less sure than the known error says.", "At La1, La2, La3, La4, P1, P2, P3, P4, P5, P6 and P7, a coarser mesh of k-points may change the gradient by up to a quarter, or by 0.04 × 10²¹ V/m² where it is small.", "Where the asymmetry is near 1, Vzz's sign and axis say little."]}, "run_times": {"this_property": ["r²SCAN single point with electric field gradients (38 atoms, 144 k-points): 56 s on 16 vCPUs (Intel Xeon).", "r²SCAN single point with electric field gradients on a coarser k-mesh as a check (38 atoms, 90 k-points): 4.1 min on 4 vCPUs (Intel Xeon).", "r²SCAN single point (38 atoms, 140 k-points): 2.7 min on 16 vCPUs (Intel Xeon).", "Together these used 75 vCPU-minutes."]}}